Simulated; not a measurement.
{"material": "amorphous Ge₄₀Se₅₂Te₈", "nominal_atomic_percent": {"Ge": 40.0, "Se": 52.0, "Te": 8.0}, "how_its_cells_were_made": "A learned potential (a NEP) cooled 6 melts of about 100 atoms (starting temperature 1200 K) at 0.7 K/ps, under 0.3 GPa, and another, PET-MAD, annealed them. VASP, in r²SCAN+rVV10 without spin, then relaxed each glass's atoms and volume at 0 K. The melts were cooled under a load, which was chosen to bring six trial glasses near their measured densities. So fast a quench leaves more disorder than a real glass has, and the composition may really crystallise or unmix.", "cell": "Number 5 of 6. One cell's values scatter about the glass's.", "atoms_in_the_cell": {"Ge": 40, "Se": 52, "Te": 8}, "structure": {"method": "A learned potential's quench, last relaxed in r²SCAN+rVV10 by our DFT code.", "cubic_cell_side_angstrom": 14.285, "positions_angstrom": {"Ge": [[8.42, 5.29, 9.51], [7.21, 0.53, 4.99], [7.15, 5.29, 13.17], [6.34, 8.11, 10.85], [4.2, 11.07, 0.5], [1.76, 2.25, 11.9], [3.41, 7.81, 13.5], [13.69, 2.98, 5.18], [4.2, 12.68, 6.44], [2.84, 8.2, 1.68], [11.67, 10.78, 5.31], [11.41, 4.98, 6.98], [13.45, 6.86, 13.41], [13.02, 1.24, 11.99], [4.64, 5.19, 7.95], [13.33, 6.66, 9.65], [7.37, 6.48, 5.83], [10.14, 6.54, 0.86], [7.35, 9.06, 0.39], [12.77, 13.11, 12.49], [4.12, 14.09, 3.1], [3.93, 14.28, 9.92], [10.03, 11.47, 1.39], [11.84, 1.72, 8.86], [4.86, 3.4, 11.2], [10.46, 1.64, 5.12], [1.02, 10.15, 7.65], [9.16, 0.66, 2.01], [1.7, 5.14, 11.19], [4.77, 0.23, 13.26], [12.22, 8.27, 8.1], [0.3, 10.21, 0.21], [4.24, 6.64, 4.93], [9.54, 8.95, 3.55], [1.97, 1.81, 4.09], [4.61, 9.21, 7.25], [10.08, 0.62, 13.36], [12.66, 12.08, 8.95], [6.07, 11.17, 9.54], [7.93, 1.06, 8.26]], "Se": [[12.28, 4.83, 4.75], [7.87, 2.18, 3.35], [10.43, 12.7, 12.52], [7.9, 0.47, 14.25], [9.37, 6.65, 3.15], [2.79, 10.49, 5.91], [2.71, 13.9, 11.95], [6.59, 6.81, 8.39], [2.9, 6.22, 3.03], [12.48, 6.2, 1.17], [12.28, 5.79, 11.63], [2.14, 13.72, 4.36], [11.23, 1.36, 1.04], [11.14, 10.19, 8.93], [5.57, 4.72, 5.38], [6.18, 10.87, 13.47], [14.04, 11.9, 10.91], [3.39, 13.35, 0.88], [5.93, 1.4, 6.76], [2.68, 13.14, 8.36], [0.59, 8.95, 2.16], [6.33, 11.36, 7.21], [9.17, 4.55, 0.12], [11.57, 9.92, 2.78], [5.92, 8.28, 4.8], [4.21, 10.01, 2.57], [14.08, 12.27, 7.11], [10.95, 13.68, 9.0], [13.29, 9.13, 12.8], [14.13, 1.36, 9.92], [7.9, 9.97, 10.42], [4.07, 2.17, 3.01], [1.26, 7.27, 10.01], [3.68, 2.31, 9.4], [13.36, 4.66, 8.31], [9.09, 14.02, 6.23], [9.78, 13.08, 3.29], [10.82, 2.2, 11.74], [6.17, 13.07, 3.64], [9.37, 9.76, 5.71], [8.46, 6.69, 11.54], [6.17, 7.07, 0.53], [12.66, 1.17, 6.4], [2.98, 6.86, 6.93], [1.44, 6.05, 13.61], [14.22, 2.26, 2.98], [1.65, 3.16, 6.0], [2.43, 10.3, 13.27], [7.82, 10.25, 2.43], [10.32, 7.01, 7.44], [4.14, 5.66, 10.95], [0.02, 2.26, 13.66]], "Te": [[13.62, 12.56, 0.65], [7.3, 3.0, 10.58], [9.8, 8.79, 13.81], [3.9, 9.85, 9.96], [13.57, 8.65, 5.92], [6.42, 13.62, 10.45], [9.29, 3.46, 6.87], [4.01, 2.89, 13.65]]}}, "density": {"method": "The volume that VASP's r²SCAN+rVV10 gave after the learned potential's quench.", "known_error": "It was about 4% under the measured density in 32 chalcogenide glasses and films.", "g_per_cm3": 4.58}, "thermal_conductivity": {"method": "Calculated by the harmonic theory of Allen and Feldman, in r²SCAN+rVV10 without spin, by our plane-wave PAW DFT code. That relaxed the cell's atoms again at its volume, to 0.003 eV/Å, and found its force constants by perturbation theory, at 300 eV and Γ. They were interpolated to 4×4×4 wavevectors, with the long-ranged forces of the Born charges. A mode's diffusivity sums its couplings to the others by the heat flux, and we gave that sum's delta function a Gaussian's standard deviation of 0.4 meV, which is four spacings of the lower half of the modes. The modes have Bose–Einstein statistics, and the structure is frozen at every temperature. Anharmonicity, the long free paths of sound waves, any electrons' heat and a film's interfaces are left out.", "known_error": "It usually reads low, and it failed its check on changes. For about 35 chalcogenide glasses and films at room temperature, it gave a median of about 0.75 of the measured value, and 0.6 to 1.15 for eight in ten. Most bulk selenides read about 0.7, as did Ge₂Sb₂Te₅, the best-measured film, while one laboratory's films and two Te-rich glasses mostly read high. It followed the changes among bulk Ge–Ga–Se glasses, but among like tellurides it did worse than assuming none. Other temperatures are unchecked, and many such glasses soften or crystallise below 600 K.", "cautions": ["Some of these results are doubtful; see the notes after them."], "at_300_k_w_per_m_k": 0.162, "along_x_y_and_z_at_300_k_w_per_m_k": [0.17, 0.155, 0.16], "by_temperature_w_per_m_k": {"100 K": 0.144, "150 K": 0.154, "200 K": 0.158, "250 K": 0.16, "300 K": 0.162, "400 K": 0.163, "500 K": 0.164, "600 K": 0.164}, "notes_on_the_results": {"cautions": ["In this cell, some interpolated modes away from Γ are imaginary, and are left out."]}}, "dielectric_response": {"method": "Perturbation theory in r²SCAN+rVV10 by our DFT code, on one shifted k-point, with the ions' part from the harmonic modes at Γ. One soft mode can dominate that part in a cell.", "known_error": "These weren't checked against measurements, and defect levels in a quenched cell's gap can inflate them. In 99 chalcogenide cells the electronic constant was a median 6% above that of a method in VASP, and the static one 9%.", "electronic_dielectric_constant": 8.48, "static_dielectric_constant": 15.3, "mean_born_charges_e": {"Ge": 2.31, "Se": -1.56, "Te": -1.41}}, "run_times": ["r²SCAN+rVV10 relaxation, perturbation theory with a field and Allen–Feldman sums in our DFT code (100 atoms): 1,066 s on 16 vCPUs (AMD EPYC)."]}